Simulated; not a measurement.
{"formula": "Ce2NiIr", "space_group": "P2_1/m", "property": "plasma frequency and Fermi velocity", "method": {"name": "r²SCAN", "program": "The DFT code and BoltzTraP2 26.3.1", "known_error": "In our tests on 28 metals, its plasma frequencies missed the measured ones by 13% in the median and were mostly too high, most of all in the magnets Fe and FeSn, at 1.7 and 2.6 times the measured."}, "notes": ["BoltzTraP2 interpolated the bands from 6728 irreducible k-points. The sums over the Fermi surface are at 300 K, without spin–orbit coupling. The plasma frequency is Drude's, unscreened. All electrons are taken to have one mean free path λ, which isn't calculated. Correlations that make electrons heavier are left out.", "These are the figures of the magnetic order that is given, and can change much with that order.", "Where Ce's 4f states lie at the Fermi level, their correlation can make the real velocity and plasma frequency far lower.", "The remaining notes are on the crystal's structure and ground state.", "r²SCAN leaves the 4f electron of trivalent Ce at the Fermi level, which can make an insulator a metal. A partly filled 4f shell has several states in r²SCAN, and a calculation can end in one that is up to 0.1 eV per atom above the lowest."], "caution": "The crystal's structure or ground state is in some doubt; see the notes after the results.", "values": {"plasma_frequency_eV": 3.61, "rms_fermi_velocity_1e5_m_per_s": 2.57, "resistivity_times_mean_free_path_1e-16_ohm_m2": 11.9, "lowest_plasma_frequency_eV": 3.01, "highest_plasma_frequency_eV": 4.04, "resistivity_times_mean_free_path_along_best_axis_1e-16_ohm_m2": 9.48, "resistivity_times_mean_free_path_along_worst_axis_1e-16_ohm_m2": 17.1, "spin_polarisation_of_current_percent": -33}, "structure": {"cell": {"a": 5.879, "b": 4.094, "c": 7.411, "beta": 108.26}, "sites": [["Ce", "2e", 0.2295, 0.25, 0.4319], ["Ce", "2e", 0.2298, 0.25, 0.9355], ["Ni", "2e", 0.6752, 0.25, 0.7962], ["Ir", "2e", 0.6819, 0.25, 0.2921]], "relaxed_in": "r²SCAN", "starting_structure": "a calculated one from the Alexandria database"}, "ground_state": {"method": "r²SCAN", "program": "dft", "energy_above_hull_meV_per_atom": 46, "magnetic_order": "ferromagnetic", "kind_of_order_is_decided_in_this_method": false}, "notes_on_the_results": {"notes": ["The plasma frequency is 4.04 eV along b, 3.70 at 3° from c and 3.01 at 3° from the normal to the bc plane, with a root mean square of 3.61.", "The resistivity times λ is 9.48 × 10⁻¹⁶ Ω m² along b, 11.4 at 4° from c and 17.1 at 4° from the normal to the bc plane, with a harmonic mean of 11.9.", "The mean plasma frequency is 2.09 eV for the majority spin and 2.94 eV for the minority spin, which add in squares. In these sums the two spins have 1.15 and 0.46 states per eV and atom, with root-mean-square velocities of 1.75 and 3.93 × 10⁵ m/s. With one relaxation time, the current's spin polarisation is 33%, in favour of the minority spin.", "The remaining notes are on the crystal's structure and ground state.", "The magnetic order is undecided, since the lowest states are too close to rank with confidence. DFT often gives a metal weak moments that the real one lacks, so this one's may not be real."]}, "run_times": {"this_property": ["r²SCAN single point with band energies, 29 runs (8 atoms, 588 k-points, spin-polarised): from 36 s (bands at 124 k-points) to 93 s (bands at 449 k-points) on 16 vCPUs (Intel Xeon), summing to 28 min.", "BoltzTraP2, band interpolation and Boltzmann transport, 4 runs (8 atoms): from 11 s (28 bands, 124 irreducible k-points) to 42 s (29 bands, 2,442 irreducible k-points) on 4 vCPUs (AMD EPYC), summing to 80 s.", "BoltzTraP2, band interpolation and Boltzmann transport (8 atoms, 29 bands, 6,728 irreducible k-points): 2.4 min on 32 vCPUs (AMD EPYC).", "Together these used 8.7 vCPU-hours."]}}